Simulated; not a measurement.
{"subject": "Segregation of Ag to the coincidence interface of Cu(111) with Ta-terminated trigonal Ta2N(0001)", "series": ["Guests at the coincidence interface of Cu(111) with Ta-terminated trigonal Ta2N(0001), in which the guest changes", "Ag at the interfaces of Cu (fcc), in which the other material or the faces that meet changes"], "method": "Plane-wave PAW r²SCAN, at a cutoff of 510 eV, with no spin–orbit coupling, zero-point energy or entropy. The periodic cell has 145 sites and one guest for every 0.72 nm² of the interface, 9.1 Å from its images. Its size is fixed, and its second interface, whose atoms are held, is 14.7 Å away across the Cu. The learned potential PET-MAD proposed forms at the interface from 25 starts. r²SCAN relaxed 8 of those forms, mostly the likeliest to be lowest. The perfect crystal, in a cell of 108 sites, was searched likewise. The starts had the guest both on sites and in holes, and an atom that it replaces goes to the perfect crystal. A guest beside a vacancy wasn't tried, and a large one may lie lower there. Nor was it tried on the sites of the Ta2N or inside that, where it may lie lower. Relaxations ran to 0.015 eV/Å, looser than the program's default, on 6 k-points with a Gaussian smearing of 0.25 eV. Each energy is a single point on 34 k-points, at a smearing of 0.15 eV, with a search for lower electronic states, extrapolated to no smearing. In those the program solves a few k-points and interpolates to the rest, which isn't its default, and the search's trials take a coarser mesh. The other cells' meshes are about as dense. The other methods are such single points on r²SCAN's lowest structures, scaled to their own volume of Cu: PBEsol (480 eV, lengths × 0.9964) and RPBE (480 eV, lengths × 1.0269). Neighbours are an element's atoms up to 1.25 times as far as its nearest. A segregation energy is a form's energy less that of the guest's lowest form in the perfect crystal, so a negative one means that the interface binds it. Whether the guest would dissolve or precipitate isn't tested.", "known_errors": "In our tests on 6 cases at interfaces, twice the area moved the lowest segregation energy by 0.04 eV on average (8% of the mean size, and at most 0.11 eV), and the change in the work of separation by 0.07 eV on average (8% of the mean size, and at most 0.18 eV). Harder searches on other potentials found a form over 0.05 eV lower, in the bulk or at the interface, in none of 20 random cases, and on the faces in 4 of 20. None of those tests had a compound wire or SiO2. ", "lab_check": "Too few measurements could be compared to pass or fail our segregation energies at interfaces. Against the only one, a loosely measured enthalpy at Al's interface with Al₂O₃, r²SCAN bound the guest too weakly, by 57% of the measured size.", "clean_interface": {"method": "r²SCAN", "surface_cells_of_wire_and_partner": [13, 9], "angle_between_their_shortest_lattice_vectors_deg": 13.9, "wire_strain_percent": 0, "partner_principal_strains_percent": [-1.2, -1.2], "wire_thickness_A": 14.7, "partner_thickness_A": 9.8, "wire_atoms_in_a_full_layer": 13, "wire_atoms_added_at_the_interface": 0, "wires_outer_layers": [{"atoms": 13, "spacing_from_the_partners_first_layer_A": 2.23}], "pairs_across_the_interface": {"Cu-N": {"shortest_A": 3.5}, "Cu-Ta": {"shortest_A": 2.48, "within_3.62_A": {"pairs_per_nm2": 51.4, "mean_A": 2.85}}}, "work_of_separation_J_m2": 3.96, "work_of_parting_one_layer_within_the_wire_J_m2": 2.92, "found_by": "learned potentials' searches over translations and the number of the wire's atoms, with the lowest forms relaxed in r²SCAN. The orientation and termination were chosen, and the interface was kept sharp."}, "in_the_perfect_crystal": [{"form": "in place of Cu", "r²SCAN": {"site_without_the_guest": {"neighbours": "12 Cu at a mean 2.53 Å", "Voronoi_volume_A3": 11.4}, "guest_to_neighbours_A": {"Cu": [2.59, 2.59, 2.59, 2.59, 2.59, 2.59, 2.59, 2.59, 2.59, 2.59, 2.59, 2.59]}, "guest_Voronoi_volume_A3": 12.3, "largest_move_of_the_host_A": 0.06, "guest_Bader_charge_e": -0.17}}], "at_the_interface": [{"form": "in place of Cu, 3.1 Å from the plane", "such_places_per_nm2": 1.39, "r²SCAN": {"site_without_the_guest": {"neighbours": "12 Cu at a mean 2.55 Å", "Voronoi_volume_A3": 11.8}, "guest_to_neighbours_A": {"Cu": [2.59, 2.59, 2.59, 2.61, 2.61, 2.61, 2.63, 2.63, 2.63, 2.63, 2.63, 2.63]}, "guest_Voronoi_volume_A3": 12.6, "largest_move_of_the_host_A": 0.07, "guest_Bader_charge_e": -0.18, "segregation_energy_eV": -0.14}}, {"form": "in place of Cu, 3.1 Å from the plane", "such_places_per_nm2": 4.17, "r²SCAN": {"site_without_the_guest": {"neighbours": "12 Cu at a mean 2.55 Å", "Voronoi_volume_A3": 11.7}, "guest_to_neighbours_A": {"Cu": [2.52, 2.57, 2.57, 2.59, 2.6, 2.62, 2.62, 2.63, 2.64, 2.65, 2.67, 2.74, 3.14]}, "guest_Voronoi_volume_A3": 12.6, "largest_move_of_the_host_A": 0.11, "guest_Bader_charge_e": -0.17, "segregation_energy_eV": -0.12}}, {"form": "in place of Cu, 3.2 Å from the plane", "such_places_per_nm2": 4.17, "r²SCAN": {"site_without_the_guest": {"neighbours": "12 Cu at a mean 2.55 Å", "Voronoi_volume_A3": 11.7}, "guest_to_neighbours_A": {"Cu": [2.49, 2.54, 2.57, 2.58, 2.61, 2.62, 2.63, 2.63, 2.64, 2.65, 2.72, 2.78]}, "guest_Voronoi_volume_A3": 12.7, "largest_move_of_the_host_A": 0.15, "guest_Bader_charge_e": -0.16, "segregation_energy_eV": -0.12}}, {"form": "in place of Cu, 3.2 Å from the plane", "such_places_per_nm2": 4.17, "r²SCAN": {"site_without_the_guest": {"neighbours": "12 Cu at a mean 2.53 Å", "Voronoi_volume_A3": 11.4}, "guest_to_neighbours_A": {"Cu": [2.54, 2.55, 2.56, 2.58, 2.58, 2.59, 2.6, 2.6, 2.62, 2.62, 2.63, 2.71]}, "guest_Voronoi_volume_A3": 12.4, "largest_move_of_the_host_A": 0.11, "guest_Bader_charge_e": -0.18, "segregation_energy_eV": 0.0}}, {"form": "in place of Cu, 1.0 Å from the plane", "such_places_per_nm2": 4.17, "r²SCAN": {"site_without_the_guest": {"neighbours": "8 Cu at a mean 2.52 Å and 3 Ta at a mean 2.79 Å", "Voronoi_volume_A3": 12.6}, "guest_to_neighbours_A": {"Cu": [2.47, 2.52, 2.56, 2.6, 2.61, 2.61, 2.63, 2.68, 2.92], "Ta": [2.76, 2.85, 3.05]}, "guest_Voronoi_volume_A3": 13.5, "largest_move_of_the_host_A": 0.12, "guest_Bader_charge_e": -0.43, "segregation_energy_eV": 0.14}}, {"form": "in place of Cu, 1.1 Å from the plane (the roomiest site)", "such_places_per_nm2": 4.17, "r²SCAN": {"site_without_the_guest": {"neighbours": "9 Cu at a mean 2.56 Å and 2 Ta at a mean 2.74 Å", "Voronoi_volume_A3": 12.6}, "guest_to_neighbours_A": {"Cu": [2.51, 2.52, 2.55, 2.55, 2.55, 2.55, 2.57, 2.76, 2.96], "Ta": [2.68, 2.97, 3.34]}, "guest_Voronoi_volume_A3": 13.6, "largest_move_of_the_host_A": 0.11, "guest_Bader_charge_e": -0.37, "segregation_energy_eV": 0.16}}, {"form": "in place of Cu, 1.1 Å from the plane", "such_places_per_nm2": 4.17, "r²SCAN": {"site_without_the_guest": {"neighbours": "8 Cu at a mean 2.52 Å and 3 Ta at a mean 2.82 Å", "Voronoi_volume_A3": 12.5}, "guest_to_neighbours_A": {"Cu": [2.47, 2.51, 2.57, 2.57, 2.6, 2.61, 2.61, 2.65, 2.91], "Ta": [2.78, 2.87, 3.08]}, "guest_Voronoi_volume_A3": 13.5, "largest_move_of_the_host_A": 0.14, "guest_Bader_charge_e": -0.4, "segregation_energy_eV": 0.16}}, {"form": "in place of Cu, 1.5 Å from the plane (the tightest site)", "such_places_per_nm2": 1.39, "r²SCAN": {"site_without_the_guest": {"neighbours": "9 Cu at a mean 2.44 Å and 1 Ta at a mean 2.48 Å", "Voronoi_volume_A3": 11.2}, "guest_to_neighbours_A": {"Cu": [2.49, 2.5, 2.5, 2.53, 2.53, 2.54, 2.54, 2.54, 2.55], "Ta": [2.59]}, "guest_Voronoi_volume_A3": 12.5, "largest_move_of_the_host_A": 0.15, "guest_Bader_charge_e": -0.32, "segregation_energy_eV": 0.54}}], "lowest_form": {"segregation_energy_eV": {"r²SCAN": -0.14, "PBEsol": -0.16}}, "cohesion": {"method": "The cell is parted between its two materials by 13 Å of vacuum, with a dipole correction, and relaxed. The change in the work of separation is the guest's energy on the faces less that in its lowest form at the interface (Rice and Wang's measure), so a positive one strengthens it and a negative one embrittles it. This is ideal brittle parting, with no plasticity, and it matters only as far as the guest gathers there. r²SCAN relaxed 4 of the potential's forms on the faces. The two materials stay joined at the cell's second interface.", "lab_check": "This sort missed its lab check, of the sign of a guest's effect on adhesion. With the guest in the lowest form that counted on either face, r²SCAN (in some cases r²SCAN+rVV10) had the right sign in 12 of 13 cases where it lowers a measured adhesion, and in 6 of 11 where it raises one (3 of 11 before we found values on oxides' faces unsound, and stopped counting them). With the guest kept on the wire's face those were 9 of 13 and 9 of 11. Most of the measurements are loose, and a bare face can be far more reactive than a real one.", "doubts": ["Some of these results are doubtful; see the notes after them."], "with_the_guest_on_the_face_of_the_wire": {"form": "in place of Cu, 0.3 Å beyond the outermost plane of the face of Cu", "r²SCAN": {"site_without_the_guest": {"neighbours": "9 Cu at a mean 2.52 Å"}, "guest_off_that_site_A": 0.31, "guest_to_neighbours_A": {"Cu": [2.6, 2.61, 2.61, 2.61, 2.61, 2.61, 2.75, 2.75, 2.75]}, "largest_move_of_the_host_A": 0.1, "guest_Bader_charge_e": -0.13, "change_in_work_function_eV": -0.01, "segregation_energy_eV": -0.59}, "change_in_work_of_separation_eV_per_guest": {"r²SCAN": -0.45, "PBEsol": -0.39, "RPBE": -0.3}, "at_this_coverage": {"r²SCAN": {"J_m2": -0.1, "percent_of_the_clean_work": -2.5}}, "agreement": "The methods agree on the sign. In r²SCAN, PBEsol and RPBE it lowers the work of this parting, which isn't the easiest. They span 0.15 eV, or 33% of the largest."}, "with_the_guest_on_the_face_of_the_other_material": {"form": "added, 2.2 Å beyond the outermost plane of the face of Ta2N", "r²SCAN": {"guest_to_neighbours_A": {"Ta": [2.79, 2.79, 2.79], "N": [3.42]}, "largest_move_of_the_host_A": 0.04, "guest_Bader_charge_e": -0.37, "change_in_work_function_eV": -0.66, "segregation_energy_eV": -0.73}, "change_in_work_of_separation_eV_per_guest": {"r²SCAN": -0.59, "PBEsol": -0.53}, "at_this_coverage": {"r²SCAN": {"J_m2": -0.13, "percent_of_the_clean_work": -3.3}}}, "notes_on_the_results": {"doubts": ["The clean Cu parts more easily within itself, so this isn't where the joint would break, and its own atoms may also gain by staying on the other face."]}}, "structure": {"about": "The lowest form at the interface, relaxed in r²SCAN, in Å, from the guest outwards. The interface is normal to z.", "cell": [[8.849, 2.19, 0.0], [-6.321, 6.569, 0.0], [0.0, 0.0, 24.458]], "atoms": "Ag 0.00 0.00 0.00; Cu -1.33 2.22 0.00; Cu 2.59 0.05 -0.01; Cu -1.25 -2.27 0.00; Cu -2.61 -0.10 -0.08; Cu 1.22 2.31 -0.08; Cu 1.39 -2.21 -0.08; Cu -1.29 0.74 -2.16; Cu 0.01 -1.49 -2.17; Cu 1.29 0.75 -2.17; Cu 1.37 -0.60 2.16; Cu -1.21 -0.89 2.16; Cu -0.16 1.50 2.16; Cu 0.39 -2.83 2.04; Cu -2.65 1.08 2.04; Cu 2.26 1.76 2.04; Cu -2.51 -1.48 -2.14; Cu -0.02 2.91 -2.14; Cu 2.54 -1.44 -2.14; Ta 0.00 0.01 4.32; Cu -3.75 2.16 -0.20; Cu 3.72 -0.87 2.08; Cu -2.62 -2.79 2.09; Cu -1.10 3.67 2.09; Cu 3.83 -2.18 -0.07; Cu -3.78 0.72 -2.19; Cu -2.52 2.94 -2.17; Cu 1.28 -3.64 -2.19; Cu 2.52 2.92 -2.20; Cu -1.28 -3.65 -2.17; Cu 3.81 0.71 -2.17; Cu -1.26 -0.72 -4.23; Cu 0.01 1.46 -4.23; Cu 1.26 -0.73 -4.23; Cu 2.82 -3.20 2.01; Cu -4.18 -0.84 2.01; Cu 1.37 4.05 2.01; Cu 5.05 -0.03 -0.07; Cu -5.10 -0.02 -0.20; Cu 0.00 -2.92 -4.23; Cu -2.52 1.47 -4.23; Cu 2.54 1.46 -4.23; Ta 2.08 -2.16 4.26; Ta -2.92 -0.71 4.26; Ta 0.84 2.90 4.26; Ta -0.87 -2.90 4.26; Ta 2.95 0.70 4.26; Ta -2.08 2.22 4.27; Cu -5.05 1.46 1.68; Cu 5.06 -1.46 -2.15; Cu -2.52 -2.91 -4.21; Cu -3.78 -0.73 -4.22; Cu -1.26 3.65 -4.22; Cu 2.53 -2.91 -4.22; Cu 1.27 3.64 -4.22; Cu 3.79 -0.73 -4.22; N -1.27 -1.21 5.59; N 1.69 -0.48 5.59; N -0.42 1.71 5.59; Cu 0.01 0.00 -6.34; N 0.84 -3.42 5.54; N -3.38 0.99 5.54; N 2.54 2.45 5.54; Cu 6.30 -2.17 -0.07; Cu -6.31 2.24 -0.20; Ta -5.06 1.47 4.16; Cu -5.05 1.46 -4.23; Cu -1.24 -2.18 -6.29; Cu -1.26 2.18 -6.29; Cu 2.52 0.01 -6.29; Cu -2.52 0.00 -6.31; Ta 5.05 -1.45 4.30; Cu 1.27 -2.19 -6.31; Cu 1.27 2.19 -6.31; Ta 0.42 -1.70 6.85; Ta -1.69 0.50 6.85; Ta 1.27 1.23 6.85; N 3.78 -2.67 5.56; N 4.64 0.26 5.56; Cu 3.78 -2.19 -6.25; Cu -3.80 2.18 -6.28; Ta -2.53 -2.42 6.85; Ta 3.37 -0.96 6.85; Ta -0.84 3.42 6.85; Cu 5.06 0.02 -6.25; Cu -5.05 0.02 -6.28; Ta -4.63 -0.23 6.82; Ta -3.80 2.68 6.83; Cu -1.30 0.69 -8.42; Cu 0.06 -1.47 -8.42; Cu 1.26 0.79 -8.42; Cu -2.48 -1.51 -8.34; Cu -0.06 2.91 -8.34; Cu 2.56 -1.40 -8.34; N 6.75 -1.95 5.56; Cu -6.30 2.19 -6.28; Cu -1.21 -3.70 -8.29; Cu -2.59 2.91 -8.29; Cu 3.82 0.80 -8.29; Cu 6.34 -2.20 -6.25; Ta 0.01 0.00 9.19; Cu -3.80 0.73 -8.38; Cu 1.28 -3.65 -8.38; Cu 2.54 2.94 -8.38; Ta -2.10 2.19 9.19; Ta -0.84 -2.93 9.19; Ta -2.95 -0.73 9.19; Ta 0.85 2.92 9.19; Ta 2.96 0.73 9.19; Ta 2.12 -2.20 9.20; Cu 5.06 -1.46 -8.21; Ta -6.74 1.95 6.83; Ta -5.05 1.46 9.18; N -1.26 -1.22 10.45; N -0.42 1.71 10.45; N 1.70 -0.49 10.45; Ta 5.06 -1.46 9.22; Cu -1.14 -0.90 -10.52; Cu -0.19 1.44 -10.52; Cu 1.36 -0.55 -10.52; Cu -2.63 1.56 -10.48; Cu -0.03 -3.07 -10.48; Cu 2.68 1.51 -10.48; Cu 3.98 -0.56 -10.27; N -3.36 0.97 10.46; N 0.85 -3.40 10.46; N 2.53 2.44 10.46; Cu -3.54 -0.74 -10.44; Cu 1.14 3.44 -10.44; Cu 2.42 -2.70 -10.44; N 4.63 0.23 10.49; N 3.82 -2.68 10.49; Cu 4.83 -2.85 -10.27; Cu -5.05 1.46 -10.52; Ta -1.67 0.49 11.76; Ta 0.42 -1.70 11.76; Ta 1.27 1.21 11.76; Cu 6.38 -0.97 -10.27; Ta -2.52 -2.38 11.81; Ta -0.79 3.37 11.81; Ta 3.33 -1.00 11.81; N 6.74 -1.93 10.49; Ta -3.79 2.66 11.75; Ta -4.64 -0.24 11.75; Ta -6.72 1.95 11.75"}, "run_times": ["relaxations with the learned potential PET-MAD, which propose the guest's sites, 3 runs (108 to 145 atoms): 111 to 228 s each on 16 vCPUs (AMD EPYC, Intel Xeon).", "r²SCAN relaxation, 4 runs (108 to 109 atoms): 95 to 776 s each on 8 vCPUs (AMD EPYC, Intel Xeon).", "r²SCAN single point, with a search for lower electronic states, in the DFT code, 2 runs (108 to 145 atoms): 36 to 105 s each on one H200.", "r²SCAN single point, with a search for lower electronic states, in the DFT code, 10 runs (108 to 145 atoms): 894 to 6,833 s each on 16 vCPUs (AMD EPYC, Intel Xeon).", "PBEsol stresses of the perfect crystal, for its lattice, in the DFT code (1 atoms): 4 s on 16 vCPUs (AMD EPYC).", "PBEsol single point, with a search for lower electronic states, in the DFT code, 2 runs (108 to 145 atoms): 367 to 1,084 s each on 16 vCPUs (AMD EPYC).", "PBEsol single point, with a search for lower electronic states, in the DFT code, 2 runs (108 to 145 atoms): 22 to 41 s each on one H200.", "RPBE stresses of the perfect crystal, for its lattice, in the DFT code (1 atoms): 5 s on 16 vCPUs (AMD EPYC).", "RPBE single point, with a search for lower electronic states, in the DFT code, 2 runs (108 to 145 atoms): 416 to 978 s each on 16 vCPUs (AMD EPYC).", "RPBE single point, with a search for lower electronic states, in the DFT code, 5 runs (108 to 146 atoms): 30 to 60 s each on one H100.", "r²SCAN relaxation, in which at least one calculation stopped for want of memory: 472 s on 8 vCPUs (AMD EPYC).", "r²SCAN relaxation, 2 runs (145 atoms): 14 to 30 s each on one H200.", "r²SCAN relaxation, 9 runs (145 atoms): 294 to 828 s each on 16 vCPUs (AMD EPYC, AMD EPYC 9755).", "PBEsol single point, with a search for lower electronic states, in the DFT code, 4 runs (145 to 146 atoms): 34 to 53 s each on one H100.", "r²SCAN relaxation, 5 runs (145 to 146 atoms): 21 to 27 s each on one H100.", "r²SCAN single point, with a search for lower electronic states, in the DFT code, 4 runs (145 to 146 atoms): 86 to 94 s each on one H100.", "RPBE single point, with a search for lower electronic states, in the DFT code (145 atoms): 56 s on one H200."]}